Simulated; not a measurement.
{"guest": "Hf", "face": "Cu(111)", "about": "Hf in place of Cu, from the face inwards. That bears on whether it gathers at the face of a growing film of Cu, or is buried in it.", "method": "Plane-wave PAW DFT in VASP 6.6.1, with its usual datasets at 450 eV. rev-vdW-DF2 made the structures, from the proposals of the learned potential PET-MAD. RPBE, BEEF-vdW and r²SCAN+rVV10 are single points on those, with all lengths scaled to each one's own lattice. The face is an ideal one, in a small cell with no other defect, and energies are electronic unless they say otherwise. The slab is Cu54, 10.4 Å thick with its lowest 18 atoms held, in a cell of 0.51 nm² by 23.9 Å. Its k-mesh is 3×3 for structures and 7×7 for energies, which are extrapolated from a Gaussian smearing of 0.2 eV, and have a dipole correction. The slab's runs have no spin, and each state was tested for a magnet from one start in rev-vdW-DF2. Against rev-vdW-DF2's, lengths are +2.0% in RPBE, +1.6% in BEEF-vdW, -1.0% in r²SCAN+rVV10. The guest is counted from solid Hf, and the atom that it replaces from solid Cu.", "search": "One Cu atom was replaced in each of 3 of its planes. At each site, PET-MAD relaxed 32 starts up to 1.5 Å off the site, and DFT the lowest one or two that stayed within 2.4 Å of it and left the other atoms on theirs. Any structure in which whole planes of the film had slid was set aside, even if lower, since these values are for the unfaulted film. The guest may be lower between the atoms, on top of the face, or where a neighbour has filled the site, none of which is sought here, and nor is any barrier.", "known_errors": ["Our check against measurements, mostly quoted ones, had only lone atoms in pure metals, with no halogen and only two on a lattice site. It added the interstitials' zero-point energies. For the deepest H's energy against the enthalpy of solution in the bulk, in 14 cases (H), rev-vdW-DF2 was off by a mean 0.11 eV (24% of their mean size), and by 21% in the changes between them, which met our mark. The first figure is 42% in RPBE, 52% in BEEF-vdW and 23% in r²SCAN+rVV10. For the face's state against the deepest, beside the enthalpy of segregation, in 15 cases (C, S, Si and H), rev-vdW-DF2 was off by a mean 0.29 eV (23% of their mean size), and by 56% in the changes between them, which missed our mark. The first figure is 25% in RPBE, 25% in BEEF-vdW and 30% in r²SCAN+rVV10. Those on a lattice site were off by 0.70 eV (50%) and 0.75 eV (79%), against measurements that we had marked beforehand as weak.", "In random samples, the differences between a case's states and tops moved by a mean 0.01 eV (1% of their mean size) and at most 0.10 eV, in 174 cases, with two more k-points each way in rev-vdW-DF2. Lone atoms' formation energies then moved by a mean 0.01 eV (1% of their mean size) and at most 0.14 eV, in 171 cases. The Bader charges' grid wasn't tested.", "Our DFT code, a second code with its own datasets, differed on the energies between states and tops by a mean 0.02 eV (1% of their mean size) and at most 0.14 eV, in 122 cases, and in r²SCAN+rVV10 by a mean 0.02 eV (1% of their mean size) and at most 0.15 eV, in 122 cases. It didn't repeat the formation energies.", "On lattice sites, a larger slab moved those differences in rev-vdW-DF2 by a mean 0.11 eV (13% of their mean size) and at most 0.53 eV, in 18 cases, and the formation energies by a mean 0.09 eV (5% of their mean size) and at most 0.59 eV, in 20 cases.", "Between the atoms, a larger slab moved those differences in rev-vdW-DF2 by a mean 0.08 eV (4% of their mean size) and at most 0.37 eV, in 9 cases, and the formation energies by a mean 0.05 eV (4% of their mean size) and at most 0.20 eV, in 9 cases.", "With three times the starts, on the same potential, 1 of 119 states and 1 of 15 tops were new or over 0.05 eV lower."], "sites": [{"site_under_the_outermost_atoms_Å": 0.0, "the_guest_lies": "in the site", "formation_energy_eV": {"rev-vdW-DF2": 0.27, "RPBE": 0.39, "BEEF-vdW": 0.51, "r²SCAN+rVV10": 0.27, "range": "0.24 eV, 67% of their mean size", "signs": "agree"}, "energy_over_that_at_4.1_Å_eV": {"rev-vdW-DF2": -0.01, "RPBE": 0.12, "BEEF-vdW": 0.2, "r²SCAN+rVV10": -0.18, "range": "0.38 eV, 298% of their mean size", "signs": "differ"}, "in_rev-vdW-DF2": {"move_off_the_site_Å": 0.29, "height_over_the_clean_face's_outermost_atoms_Å": 0.29, "nearest_neighbours_Å": {"Cu": [2.61, 2.61, 2.61, 2.61, 2.61, 2.61, 2.76, 2.76, 2.76]}, "bader_charge_e": 1.28, "largest_move_of_a_film_atom_Å": 0.05, "it_and_its_neighbours_Å": "Hf 0.00 0.00 0.29; Cu 1.30 -2.25 0.01; Cu -1.30 2.25 0.01; Cu 2.60 0.00 0.01; Cu 1.29 2.25 0.01; Cu -1.30 -2.25 0.01; Cu -2.60 0.00 0.01; Cu -1.27 0.73 -2.05; Cu 0.00 -1.46 -2.05; Cu 1.27 0.73 -2.05"}}, {"site_under_the_outermost_atoms_Å": 2.1, "the_guest_lies": "in the site", "formation_energy_eV": {"rev-vdW-DF2": 0.18, "RPBE": 0.19, "BEEF-vdW": 0.25, "r²SCAN+rVV10": 0.35, "range": "0.17 eV, 70% of their mean size", "signs": "agree"}, "energy_over_that_at_4.1_Å_eV": {"rev-vdW-DF2": -0.1, "RPBE": -0.08, "BEEF-vdW": -0.06, "r²SCAN+rVV10": -0.11, "range": "0.05 eV, of values near zero", "signs": "agree"}, "in_rev-vdW-DF2": {"move_off_the_site_Å": 0.2, "height_over_the_clean_face's_outermost_atoms_Å": -1.86, "nearest_neighbours_Å": {"Cu": [2.6, 2.6, 2.6, 2.6, 2.6, 2.6, 2.61, 2.61, 2.61, 2.74, 2.74, 2.74]}, "bader_charge_e": 1.38, "largest_move_of_a_film_atom_Å": 0.27, "it_and_its_neighbours_Å": "Hf 0.00 0.00 -1.86; Cu 1.31 -2.24 -2.04; Cu -1.31 -2.24 -2.04; Cu -1.29 2.26 -2.04; Cu -2.60 -0.01 -2.04; Cu 1.29 2.26 -2.04; Cu 2.60 -0.01 -2.04; Cu -1.31 -0.75 0.27; Cu 1.31 -0.75 0.27; Cu 0.00 1.52 0.27; Cu 0.00 -1.49 -4.16; Cu -1.29 0.75 -4.16; Cu 1.29 0.75 -4.16"}}, {"site_under_the_outermost_atoms_Å": 4.1, "the_guest_lies": "in the site", "formation_energy_eV": {"rev-vdW-DF2": 0.28, "RPBE": 0.27, "BEEF-vdW": 0.31, "r²SCAN+rVV10": 0.45, "range": "0.18 eV, 55% of their mean size", "signs": "agree"}, "in_rev-vdW-DF2": {"move_off_the_site_Å": 0.1, "height_over_the_clean_face's_outermost_atoms_Å": -4.04, "nearest_neighbours_Å": {"Cu": [2.6, 2.6, 2.6, 2.6, 2.6, 2.6, 2.64, 2.64, 2.64, 2.67, 2.67, 2.67]}, "bader_charge_e": 1.35, "largest_move_of_a_film_atom_Å": 0.18, "it_and_its_neighbours_Å": "Hf 0.00 0.00 -4.04; Cu 2.60 0.00 -4.10; Cu 1.30 -2.25 -4.10; Cu -2.60 0.00 -4.10; Cu -1.30 -2.25 -4.10; Cu 1.30 2.25 -4.10; Cu -1.30 2.25 -4.10; Cu -1.31 -0.76 -1.89; Cu 1.31 -0.76 -1.89; Cu 0.00 1.52 -1.89; Cu 1.30 0.75 -6.25; Cu -1.30 0.75 -6.25; Cu 0.00 -1.50 -6.25"}}], "run_times": ["rev-vdW-DF2 single points on a crystal at several volumes in VASP, 2 runs (1 to 2 atoms): 280 to 406 s each on 16 vCPUs (AMD EPYC, Intel Xeon).", "RPBE single points on a crystal at several volumes in VASP, 2 runs (1 to 2 atoms): 24 to 37 s each on 16 vCPUs (AMD EPYC).", "BEEF-vdW single points on a crystal at several volumes in VASP, 2 runs (1 to 2 atoms): 333 to 448 s each on 16 vCPUs (AMD EPYC).", "r²SCAN+rVV10 single points on a crystal at several volumes in VASP, 2 runs (1 to 2 atoms): 81 to 334 s each on 16 vCPUs (AMD EPYC, Intel Xeon).", "a search with the learned potential PET-MAD, 4 runs (54 atoms): 42 to 68 s each on 16 vCPUs (AMD EPYC, Intel Xeon).", "rev-vdW-DF2 relaxation of a slab in VASP, with the learned potential PET-MAD choosing the steps, 5 runs (54 atoms): 467 to 852 s each on 16 vCPUs (AMD EPYC, Intel Xeon).", "rev-vdW-DF2 single point on a slab in VASP, with Bader's charges by critic2, 4 runs (54 atoms): 702 to 1,483 s each on 16 vCPUs (AMD EPYC).", "RPBE, BEEF-vdW and r²SCAN+rVV10 single points on a slab in VASP, 4 runs (54 atoms): 6,121 to 10,631 s each on 16 vCPUs (AMD EPYC, Intel Xeon).", "rev-vdW-DF2 test for spin in VASP, 4 runs (54 atoms): 940 to 1,314 s each on 16 vCPUs (AMD EPYC, Intel Xeon)."]}